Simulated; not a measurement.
{"material": "TaV₂ on AlN(0001)", "family": "contacts to nitride semiconductors", "design": {"semiconductor": "AlN", "face": "(0001)", "contact": "TaV2"}, "name": "TaV₂ on AlN(0001)", "semiconductor": "AlN", "semiconductor_face": "(0001)", "contact": "TaV2", "contact_structure": "relaxed from COD 1527465", "contact_space_group": "Fd-3m", "spin": "none, so any magnetic order is left out", "terminating_element": null, "segregated_element": null, "method": "Periodic cells of alternating semiconductor and contact, each with two interfaces and its own orientation of the contact, which takes the strain. The learned potential PET-MAD chose each cell's endings and arrangement. Our DFT code then relaxed all but the semiconductor's middle in r²SCAN (PAW, 480 eV). A barrier joins r²SCAN's Fermi level to the bulk's HSE06 band edges through the electrostatic potential in that middle, with spin–orbit coupling in the valence edge. It is the named face's, and the interface energy is the mean of that face's and the opposite one's. The interface energy is against the bulk semiconductor and the strained contact, whose strain energy is the learned potential's, at the chemical potentials given, which are in the middle of any range that is left free, and against the pure element for any added atoms. That with no reservoir has each cell at the potentials that favour it least, of those that the two crystals allow. A relaxation has settled once its forces are under 0.12 eV/Å and the next step promises under 0.03 eV, or once they are under 0.35 eV/Å and two steps have gained under 0.03 eV.", "check_against_measurements": {"summary": "This method failed its comparison with measurements on such contacts. Against published electron barriers of 13 contacts on GaN and AlN, it was 1.16 eV off (root mean square), though studies of n-type and p-type layers differ by more than that among themselves. Within one study, the difference between two contacts was 1.00 eV off, which is worse than the 0.42 eV of predicting none. AlGaN₂, BN, most compounds and interface energies are unchecked. That comparison came before the search was made to favour stoichiometric faces, and a rerun of most of its cases was still worse than predicting none. The calculated gaps of GaN and AlN are 3.15 and 5.61 eV, against a measured 3.43 (Liu et al., MRS Proceedings) and 6.02 (Physical Review B 82, 075208, 2010). So these values are this method's, and aren't known to be a real contact's.", "properties": {}}, "notes": ["with one cell, the barrier is that of the arrangement found, and another search could give a different one", "on this polar face the barrier is rough, as the potential's slope in the semiconductor's middle is followed in a straight line to the face", "every interface is clean and at 0 K; the search lets the outer 3 to 4 Å of each crystal mix, which for a reactive metal can take up most or all of the contact, as that may be only 11 Å thick", "the search is short and can miss the lowest arrangement, and the barriers have no image lowering or band bending", "the k-mesh is shifted to leave out the zone's centre, so states at a band's very edge aren't sampled; a negative barrier means that the Fermi level lies in the band, and its size is rough", "VASP supplied the band edges' small steps from the k-mesh to the true extrema, and the spin–orbit shift", "in choosing the cells, any more or less N than a stoichiometric face has was priced at whichever end of the semiconductor's range of chemical potentials favours it least", "the search could add or remove outer atoms, so the element that meets the contact needn't be the one that usually ends this face"], "electron_barrier_eV": 2.82, "hole_barrier_eV": 2.78, "hse06_band_gap_eV": 5.61, "interface_energy_J_per_m2": 2.28, "interface_energy_with_no_reservoir_J_per_m2": 2.35, "values_are": "means over the cells", "cells_without_a_result": 0, "barrier_standard_error_eV": 0.27, "barrier_standard_error_is": "from the 0.27 eV by which such a contact's cells usually scatter", "chemical_potentials_against_the_elements_eV": {"Al": -1.63, "N": -1.63, "Ta": -0.18, "V": -0.09}, "cells": [{"contact_face": "(111)", "contact_strains_percent": [-5.5, -5.5], "area_angstrom2": 58.5, "formula": "Al63N63Ta23V40", "electron_barrier_eV": 2.82, "hole_barrier_eV": 2.78, "interface_energy_J_per_m2": 2.28, "rough_electron_barrier_at_the_opposite_face_eV": 1.86, "k_mesh": [4, 4, 1], "largest_force_eV_per_angstrom": 0.077, "relaxation_settled": true, "thickest_mixed_layer_angstrom": 0.0, "contact_atoms": 63, "contact_atoms_over_3.6_angstrom_from_the_semiconductors": 45, "structure_from_the_learned_potential": {"lattice_angstrom": [[-1.553, 8.069, 0.0], [-6.212, -5.38, 0.0], [-0.181, 3.214, 38.187]], "species": ["V", "V", "V", "V", "V", "V", "V", "V", "V", "Ta", "Ta", "Ta", "Ta", "V", "V", "V", "Ta", "Ta", "N", "N", "N", "N", "N", "N", "N", "Al", "Al", "Al", "Al", "Al", "Al", "Al", "N", "N", "N", "N", "N", "N", "N", "Al", "Al", "Al", "Al", "Al", "Al", "Al", "N", "N", "N", "N", "N", "N", "N", "Al", "Al", "Al", "Al", "Al", "Al", "Al", "N", "N", "N", "N", "N", "N", "N", "Al", "Al", "Al", "Al", "Al", "Al", "Al", "N", "N", "N", "N", "N", "N", "N", "Al", "Al", "Al", "Al", "Al", "Al", "Al", "N", "N", "N", "N", "N", "N", "N", "Al", "Al", "Al", "Al", "Al", "Al", "Al", "N", "N", "N", "N", "N", "N", "N", "Al", "Al", "Al", "Al", "Al", "Al", "Al", "N", "N", "N", "N", "N", "N", "N", "Al", "Al", "Al", "Al", "Al", "Al", "Al", "N", "N", "N", "N", "N", "N", "N", "Al", "Al", "Al", "Al", "Al", "Al", "Al", "Ta", "Ta", "V", "V", "V", "V", "Ta", "Ta", "Ta", "V", "V", "V", "V", "V", "V", "V", "V", "V", "Ta", "Ta", "Ta", "V", "V", "V", "Ta", "Ta", "Ta", "V", "V", "V", "V", "V", "V", "V", "V", "V", "Ta", "Ta", "Ta", "V", "V", "V", "Ta", "Ta", "Ta"], "cartesian_positions_angstrom": [[-5.973, -2.247, -14.628], [-3.613, -1.776, -14.626], [-5.937, 4.014, -14.627], [-2.847, 6.725, -14.551], [-6.721, 1.789, -14.549], [-2.062, 2.68, -14.549], [-1.294, 4.925, -14.546], [-4.394, 2.244, -14.548], [-2.853, 0.443, -14.546], [-0.492, 0.862, -13.059], [-3.604, 4.518, -13.058], [-5.215, -0.007, -13.054], [-4.657, -2.696, -12.209], [-2.678, -0.851, -12.185], [-1.032, 3.483, -12.185], [-5.609, 2.742, -12.184], [-3.103, 1.793, -12.072], [-1.552, 6.275, -12.018], [-6.295, -0.04, -10.373], [-3.098, 5.467, -10.374], [-7.69, 2.634, -10.371], [-4.623, 2.61, -10.312], [-3.057, 0.065, -10.309], [-1.637, 2.696, -10.308], [-4.658, -2.693, -10.171], [-4.677, -0.852, -9.739], [-4.609, 4.471, -9.739], [-6.244, -3.628, -9.738], [-1.522, -0.846, -9.639], [-6.181, 1.735, -9.638], [-1.615, 4.481, -9.638], [-3.106, 1.789, -9.489], [-4.635, 4.471, -7.838], [-6.233, -3.603, -7.837], [-4.662, -0.872, -7.837], [-1.551, -0.891, -7.783], [-1.56, 4.48, -7.783], [-6.206, 1.787, -7.783], [-3.106, 1.792, -7.689], [-4.659, -2.691, -7.24], [-6.21, -5.375, -7.161], [-3.112, 5.378, -7.161], [-6.209, -0.006, -7.161], [-3.117, -0.02, -7.138], [-4.671, 2.707, -7.137], [-1.532, 2.689, -7.137], [-4.659, -2.691, -5.329], [-6.212, -0.003, -5.285], [-3.109, -0.009, -5.271], [-4.665, 2.695, -5.27], [0.001, 0.0, -5.286], [-1.545, 2.691, -5.27], [-3.108, 5.379, -5.286], [-6.203, -3.586, -4.67], [-1.554, 4.484, -4.663], [-4.663, -0.906, -4.67], [-6.214, 1.791, -4.663], [-1.552, -0.898, -4.663], [-3.106, 1.793, -4.666], [-4.665, 4.49, -4.669], [-6.212, -3.586, -2.781], [-1.553, 4.483, -2.781], [-4.659, -0.897, -2.781], [-6.212, 1.793, -2.781], [-1.553, -0.897, -2.781], [-3.106, 1.793, -2.781], [-4.659, 4.483, -2.781], [-4.659, -2.69, -2.193], [-6.212, 0.0, -2.193], [-3.106, 0.0, -2.193], [-4.659, 2.69, -2.193], [0.0, 0.0, -2.193], [-1.553, 2.69, -2.193], [-3.106, 5.38, -2.193], [-4.659, -2.69, -0.294], [-6.212, 0.0, -0.294], [-3.106, 0.0, -0.294], [-4.659, 2.69, -0.294], [0.0, 0.0, -0.294], [-1.553, 2.69, -0.294], [-3.106, 5.38, -0.294], [-6.212, -3.586, 0.294], [-1.553, 4.483, 0.294], [-4.659, -0.897, 0.294], [-6.212, 1.793, 0.294], [-1.553, -0.897, 0.294], [-3.106, 1.793, 0.294], [-4.659, 4.483, 0.294], [-6.212, -3.586, 2.193], [-1.553, 4.483, 2.193], [-4.659, -0.897, 2.193], [-6.212, 1.793, 2.193], [-1.553, -0.897, 2.193], [-3.106, 1.793, 2.193], [-4.659, 4.483, 2.193], [-4.659, -2.69, 2.781], [-6.212, 0.0, 2.781], [-3.106, 0.0, 2.781], [-4.659, 2.69, 2.781], [0.0, 0.0, 2.781], [-1.553, 2.69, 2.781], [-3.106, 5.38, 2.781], [-4.661, -2.685, 4.681], [-6.206, -0.003, 4.687], [-3.108, 0.006, 4.694], [-4.656, 2.69, 4.69], [0.004, 0.003, 4.693], [-1.558, 2.682, 4.684], [-3.111, 5.38, 4.698], [-6.21, -3.576, 5.262], [-1.548, 4.473, 5.247], [-4.654, -0.899, 5.27], [-6.205, 1.791, 5.259], [-1.554, -0.888, 5.256], [-3.108, 1.797, 5.28], [-4.675, 4.481, 5.262], [-1.543, 4.463, 7.143], [-6.206, -3.563, 7.171], [-6.2, 1.788, 7.172], [-1.551, -0.886, 7.174], [-4.689, 4.482, 7.18], [-4.645, -0.898, 7.191], [-3.116, 1.798, 7.221], [-3.102, 5.359, 7.653], [-6.193, -5.354, 7.697], [-6.215, -0.013, 7.721], [-3.103, -0.002, 7.757], [-1.544, 2.687, 7.773], [-4.675, 2.704, 7.767], [-4.673, -2.676, 7.798], [-3.089, 5.338, 9.529], [-6.181, -5.346, 9.584], [-6.228, -0.017, 9.622], [-1.553, 2.67, 9.696], [-4.697, 2.728, 9.748], [-3.076, -0.024, 9.736], [-4.682, -2.654, 9.764], [-1.444, -0.97, 10.059], [-6.255, 1.753, 10.207], [-1.597, 4.482, 10.244], [-4.615, 4.585, 10.258], [-3.127, 1.789, 10.27], [-4.699, -0.84, 10.334], [-6.231, -3.615, 10.448], [-2.422, -0.225, 12.452], [-5.225, 3.058, 12.479], [-4.368, -2.331, 12.557], [-1.327, 6.887, 12.657], [-6.789, -1.241, 12.736], [-2.517, 2.476, 12.769], [-3.257, 5.05, 13.301], [-4.883, 0.486, 13.406], [-6.34, -3.969, 13.453], [-3.29, -1.295, 14.923], [-4.024, -3.521, 14.934], [-0.967, -0.826, 14.937], [-6.392, 2.297, 14.977], [-5.589, -1.741, 14.989], [-4.037, 2.766, 14.978], [-7.182, 0.093, 14.994], [-2.515, 0.975, 14.994], [-1.731, 3.218, 15.022], [-6.379, -3.972, 16.595], [-3.288, 5.012, 16.569], [-4.836, 0.513, 16.584], [-5.349, 3.206, 17.137], [-6.913, -1.278, 17.154], [-2.247, -0.381, 17.131], [-2.767, 2.312, 17.679], [-4.312, -2.173, 17.665], [-7.426, 1.415, 17.674], [-5.094, -4.414, 19.29], [-1.992, 4.553, 19.292], [-3.54, 0.067, 19.287], [-4.318, 4.106, 19.29], [-5.872, -0.382, 19.29], [-1.211, 0.517, 19.291], [-5.096, 1.864, 19.291], [-6.646, -2.622, 19.294], [-1.99, -1.723, 19.29], [-2.763, 2.316, 20.911], [-4.315, -2.174, 20.91], [-7.428, 1.416, 20.911], [-6.388, -3.964, 21.452], [-3.284, 5.002, 21.449], [-4.837, 0.519, 21.419], [-5.358, 3.218, 21.991], [-6.909, -1.282, 21.99], [-2.236, -0.374, 21.991]]}, "structure_relaxed_in_r2scan": {"lattice_angstrom": [[-1.553, 8.069, 0.0], [-6.212, -5.38, 0.0], [-0.166, 3.29, 38.284]], "species": ["V", "V", "V", "V", "V", "V", "V", "V", "V", "Ta", "Ta", "Ta", "Ta", "V", "V", "V", "Ta", "Ta", "N", "N", "N", "N", "N", "N", "N", "Al", "Al", "Al", "Al", "Al", "Al", "Al", "N", "N", "N", "N", "N", "N", "N", "Al", "Al", "Al", "Al", "Al", "Al", "Al", "N", "N", "N", "N", "N", "N", "N", "Al", "Al", "Al", "Al", "Al", "Al", "Al", "N", "N", "N", "N", "N", "N", "N", "Al", "Al", "Al", "Al", "Al", "Al", "Al", "N", "N", "N", "N", "N", "N", "N", "Al", "Al", "Al", "Al", "Al", "Al", "Al", "N", "N", "N", "N", "N", "N", "N", "Al", "Al", "Al", "Al", "Al", "Al", "Al", "N", "N", "N", "N", "N", "N", "N", "Al", "Al", "Al", "Al", "Al", "Al", "Al", "N", "N", "N", "N", "N", "N", "N", "Al", "Al", "Al", "Al", "Al", "Al", "Al", "N", "N", "N", "N", "N", "N", "N", "Al", "Al", "Al", "Al", "Al", "Al", "Al", "Ta", "Ta", "V", "V", "V", "V", "Ta", "Ta", "Ta", "V", "V", "V", "V", "V", "V", "V", "V", "V", "Ta", "Ta", "Ta", "V", "V", "V", "Ta", "Ta", "Ta", "V", "V", "V", "V", "V", "V", "V", "V", "V", "Ta", "Ta", "Ta", "V", "V", "V", "Ta", "Ta", "Ta"], "cartesian_positions_angstrom": [[-5.972, -2.261, -14.615], [-3.618, -1.782, -14.604], [-5.924, 4.01, -14.599], [-2.86, 6.734, -14.565], [-6.71, 1.804, -14.549], [-2.048, 2.679, -14.557], [-1.285, 4.918, -14.555], [-4.383, 2.253, -14.561], [-2.852, 0.443, -14.556], [-0.493, 0.847, -13.067], [-3.584, 4.521, -13.075], [-5.221, -0.0, -13.076], [-4.654, -2.699, -12.145], [-2.693, -0.824, -12.207], [-1.047, 3.448, -12.206], [-5.576, 2.747, -12.204], [-3.101, 1.793, -12.06], [-1.546, 6.275, -12.031], [-6.292, -0.024, -10.301], [-3.084, 5.464, -10.295], [-7.705, 2.627, -10.294], [-4.622, 2.609, -10.292], [-3.057, 0.072, -10.291], [-1.641, 2.697, -10.286], [-4.659, -2.689, -10.131], [-4.677, -0.831, -9.747], [-4.591, 4.467, -9.748], [-6.26, -3.637, -9.748], [-1.528, -0.853, -9.634], [-6.187, 1.748, -9.635], [-1.604, 4.483, -9.638], [-3.106, 1.794, -9.483], [-4.638, 4.468, -7.809], [-6.234, -3.598, -7.808], [-4.657, -0.871, -7.809], [-1.556, -0.89, -7.745], [-1.557, 4.478, -7.748], [-6.204, 1.791, -7.747], [-3.106, 1.793, -7.664], [-4.659, -2.69, -7.257], [-6.211, -5.373, -7.171], [-3.112, 5.377, -7.171], [-6.206, -0.005, -7.17], [-3.116, -0.02, -7.14], [-4.672, 2.708, -7.141], [-1.531, 2.692, -7.142], [-4.658, -2.69, -5.318], [-6.212, -0.002, -5.273], [-3.11, -0.007, -5.256], [-4.663, 2.697, -5.257], [0.001, 0.001, -5.273], [-1.545, 2.689, -5.257], [-3.108, 5.38, -5.273], [-6.201, -3.586, -4.681], [-1.554, 4.484, -4.676], [-4.663, -0.906, -4.681], [-6.213, 1.792, -4.675], [-1.551, -0.897, -4.676], [-3.106, 1.793, -4.676], [-4.665, 4.492, -4.681], [-6.212, -3.586, -2.781], [-1.553, 4.483, -2.781], [-4.659, -0.897, -2.781], [-6.212, 1.793, -2.781], [-1.553, -0.897, -2.781], [-3.106, 1.793, -2.781], [-4.659, 4.483, -2.781], [-4.659, -2.69, -2.193], [-6.212, 0.0, -2.193], [-3.106, 0.0, -2.193], [-4.659, 2.69, -2.193], [0.0, 0.0, -2.193], [-1.553, 2.69, -2.193], [-3.106, 5.38, -2.193], [-4.659, -2.69, -0.294], [-6.212, 0.0, -0.294], [-3.106, 0.0, -0.294], [-4.659, 2.69, -0.294], [0.0, 0.0, -0.294], [-1.553, 2.69, -0.294], [-3.106, 5.38, -0.294], [-6.212, -3.586, 0.294], [-1.553, 4.483, 0.294], [-4.659, -0.897, 0.294], [-6.212, 1.793, 0.294], [-1.553, -0.897, 0.294], [-3.106, 1.793, 0.294], [-4.659, 4.483, 0.294], [-6.212, -3.586, 2.193], [-1.553, 4.483, 2.193], [-4.659, -0.897, 2.193], [-6.212, 1.793, 2.193], [-1.553, -0.897, 2.193], [-3.106, 1.793, 2.193], [-4.659, 4.483, 2.193], [-4.659, -2.69, 2.781], [-6.212, 0.0, 2.781], [-3.106, 0.0, 2.781], [-4.659, 2.69, 2.781], [0.0, 0.0, 2.781], [-1.553, 2.69, 2.781], [-3.106, 5.38, 2.781], [-4.658, -2.684, 4.671], [-6.206, -0.001, 4.675], [-3.107, 0.007, 4.678], [-4.657, 2.69, 4.677], [0.004, -0.0, 4.678], [-1.561, 2.684, 4.674], [-3.11, 5.382, 4.681], [-6.211, -3.579, 5.261], [-1.549, 4.478, 5.254], [-4.651, -0.895, 5.28], [-6.205, 1.792, 5.272], [-1.557, -0.888, 5.267], [-3.113, 1.793, 5.294], [-4.669, 4.479, 5.271], [-1.545, 4.472, 7.134], [-6.209, -3.57, 7.143], [-6.203, 1.791, 7.168], [-1.558, -0.885, 7.163], [-4.679, 4.475, 7.167], [-4.642, -0.892, 7.18], [-3.122, 1.792, 7.214], [-3.102, 5.366, 7.69], [-6.203, -5.356, 7.724], [-6.213, -0.012, 7.747], [-3.102, -0.005, 7.811], [-1.542, 2.689, 7.772], [-4.677, 2.703, 7.807], [-4.672, -2.682, 7.787], [-3.088, 5.352, 9.545], [-6.188, -5.344, 9.588], [-6.224, -0.022, 9.631], [-1.543, 2.677, 9.65], [-4.697, 2.726, 9.764], [-3.072, -0.024, 9.775], [-4.68, -2.662, 9.681], [-1.423, -0.976, 10.161], [-6.272, 1.745, 10.241], [-1.6, 4.463, 10.276], [-4.633, 4.615, 10.279], [-3.1, 1.817, 10.291], [-4.707, -0.882, 10.356], [-6.215, -3.59, 10.434], [-2.505, -0.12, 12.437], [-5.237, 3.076, 12.477], [-4.37, -2.252, 12.685], [-1.356, 6.986, 12.708], [-6.785, -1.115, 12.781], [-2.511, 2.558, 12.786], [-3.257, 5.128, 13.326], [-4.872, 0.561, 13.559], [-6.353, -3.866, 13.486], [-3.278, -1.189, 14.984], [-4.022, -3.447, 14.962], [-0.967, -0.719, 14.963], [-6.394, 2.388, 15.022], [-5.568, -1.674, 15.076], [-4.036, 2.846, 15.018], [-7.169, 0.171, 15.037], [-2.503, 1.083, 15.048], [-1.724, 3.312, 15.055], [-6.374, -3.889, 16.642], [-3.278, 5.099, 16.603], [-4.824, 0.596, 16.668], [-5.342, 3.295, 17.184], [-6.9, -1.197, 17.211], [-2.226, -0.297, 17.185], [-2.759, 2.396, 17.737], [-4.3, -2.092, 17.728], [-7.411, 1.496, 17.724], [-5.074, -4.334, 19.361], [-1.982, 4.633, 19.364], [-3.517, 0.15, 19.362], [-4.308, 4.19, 19.359], [-5.859, -0.302, 19.361], [-1.192, 0.598, 19.363], [-5.084, 1.943, 19.357], [-6.639, -2.544, 19.366], [-1.969, -1.643, 19.359], [-2.752, 2.395, 20.993], [-4.3, -2.094, 20.992], [-7.409, 1.49, 20.99], [-6.373, -3.887, 21.534], [-3.27, 5.082, 21.541], [-4.823, 0.596, 21.511], [-5.346, 3.293, 22.082], [-6.893, -1.207, 22.075], [-2.222, -0.296, 22.077]]}}], "notes_on_the_results": {"notes": ["the search could add or remove atoms at the chemical potentials given, as if from a reservoir, and the interface energy includes what that gained; had the two crystals been their only source, with pure elements left over, the same cells would give 2.35 J/m², or less if those elements reacted in turn"]}, "run_times": ["structure search with the learned potential PET-MAD (189 atoms): 1,235 s on 16 vCPUs (AMD EPYC).", "r²SCAN relaxation in our DFT code (189 atoms): 369 s on 16 vCPUs (Intel Xeon).", "r²SCAN single point in our DFT code (189 atoms): 1,846 s on 16 vCPUs (Intel Xeon)."]}